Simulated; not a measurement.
{"formula": "CsF", "space_group": "Fm-3m", "property": "relaxed structure and ground state", "method": {"name": "vdW-DF2", "program": "VASP 6.6.1", "in_general": "The crystal is relaxed with density functional theory in VASP, a plane-wave PAW code, using vdW-DF2, a nonlocal van der Waals functional, with spin. DFT starts from a learned potential's guess (PET-MAD or PET-OMat) where that lies near the starting structure, and from the starting structure too where the guess goes far. A few collinear magnetic orders are tried wherever a moment survives, and the relaxation keeps the starting symmetry unless such an order lowers it. All this is at 0 K, for perfectly ordered crystals, without zero-point energy, spin–orbit coupling or a Hubbard U. VASP gives the energies, forces and stresses, and our own optimiser moves the atoms and the cell, with the stress corrected for the finite cutoff."}, "values": {"volume_Å3_per_atom": 28.76, "density_g_per_cm3": 4.39, "formation_energy_eV_per_atom": -2.927, "band_gap_eV": 5.06, "least_direct_gap_eV": 5.36, "magnetic_order": "none"}, "structure": {"cell": {"a": 6.127}, "sites": [["Cs", "4a", 0, 0, 0], ["F", "4b", 0.5, 0.5, 0.5]], "relaxed_in": "vdW-DF2", "starting_structure": "a measured one from the Crystallography Open Database", "before_relaxation": {"space_group": "Fm-3m", "cell": {"a": 6.008}, "sites": [["Cs", "4a", 0, 0, 0], ["F", "4b", 0.5, 0.5, 0.5]]}}, "measured": ["Measured at an unlisted temperature: a = 6.008 Å (Wyckoff, Crystal Structures, volume 1, 1963; COD 9008621). The relaxed volume is 6.1% larger."], "notes_on_the_results": {"notes": ["Relaxed CsF: space group Fm-3m, 2 atoms in the primitive cell, 28.76 Å³ per atom, 4.39 g/cm³", "Neighbours: Cs has 6 F at 3.06 Å [CsF₆ octahedron]. F has 6 Cs at 3.06 Å.", "Formation energy: −2.927 eV per atom, from bcc Cs (space group Im-3m) and F₂ molecules.", "Magnetism: no moments survive from a start with parallel spins.", "Band gap (vdW-DF2): 5.06 eV, indirect, from X to Γ. The least direct gap is 5.36 eV, at Γ."]}, "run_times": {"this_calculation": ["VASP, vdW-DF2 single point, 2 runs (2 atoms): 11 s (5×5×5 k-mesh, spin-polarised, light settings) and 34 s (7×7×7 k-mesh) on 16 vCPUs (AMD EPYC).", "The learned potential PET-OMat, finite-difference Hessian to precondition DFT's relaxation (2 atoms): 12 s on 4 vCPUs (Intel Xeon).", "VASP, vdW-DF2 relaxation (2 atoms, 5×5×5 k-mesh, 3 steps): 32 s on 16 vCPUs (AMD EPYC).", "VASP, vdW-DF2 single point with band energies (2 atoms, 6×6×6 k-mesh, bands at 52 k-points): 27 s on 16 vCPUs (AMD EPYC).", "Together these used 29 vCPU-minutes."]}}